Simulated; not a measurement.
{"formula": "SbAsSe3", "space_group": "P2_1/m", "property": "phonon spectrum", "method": {"name": "harmonic phonons by finite displacements in r²SCAN+rVV10", "program": "Our DFT code for the forces and phonopy 4.13 for the interpolation, with our own scripts for the force constants and sums", "known_error": "In our tests of r²SCAN, 11 of 136 crystals with a measured structure had an imaginary mode, and in 7 crystals whose lowest mode was at 20i to 73i cm⁻¹, VASP's lay within 9 cm⁻¹ of it."}, "notes": ["The force constants are from frozen waves at 8 distinct wavevectors, on a superlattice that is at least 7 Å across.", "The LO–TO splitting is from Born charges and ε∞ found by perturbation theory in our DFT code with r²SCAN.", "The optical frequencies at Γ are without the shift of the longitudinal modes.", "The zone's boundary is listed only where a wave doubles the cell.", "The dispersion's lines are in the reciprocal axes of the conventional cell, and run from Γ up to the wave that doubles the primitive cell. A point with * is interpolated, which is least sure for the lowest branches, and can make a real mode imaginary. At ζ = 0 the longitudinal modes have their shift for that direction. On a superlattice under 10 Å across, a low mode with * can be off by half or more, as one was in our test of HfVGe.", "A negative frequency is an imaginary one.", "Wavevectors q are in the reciprocal axes of the conventional cell.", "The values leave out spin–orbit coupling."], "caution": "Some of these results are doubtful; see the notes after them.", "values": {"has_imaginary_modes": true, "most_imaginary_frequency_cm-1": -45, "most_imaginary_at": "q = (1/2, 1/2, 1/2)", "highest_frequency_cm-1": 257, "optical_frequencies_at_gamma_cm-1": [-39, 37, 39, 43, 59, 63, 71, 75, 86, 89, 99, 101, 110, 110, 120, 124, 131, 135, 142, 148, 160, 185, 187, 216, 219, 235, 249], "highest_longitudinal_frequency_at_gamma_cm-1": 257, "frequencies_at_zone_boundary_cm-1": {"q = (1/2, 1/2, 1/2)": [-45, -45, 34, 34, 44, 44, 69, 69, 74, 74, 82, 82, 104, 104, 111, 111, 124, 124, 128, 128, 149, 149, 157, 157, 168, 168, 220, 220, 229, 229], "q = (0, 0, 1/2)": [-40, 11, 24, 24, 40, 44, 45, 54, 61, 70, 84, 86, 90, 100, 102, 116, 116, 122, 132, 134, 143, 148, 161, 176, 184, 187, 216, 221, 236, 251], "q = (1/2, 0, 1/2)": [-35, 21, 31, 34, 40, 49, 49, 64, 65, 73, 80, 83, 98, 99, 101, 113, 116, 121, 129, 135, 142, 143, 145, 151, 182, 192, 219, 226, 240, 246], "q = (0, 1/2, 1/2)": [-35, -35, 39, 39, 47, 47, 65, 65, 72, 72, 75, 75, 103, 103, 110, 110, 123, 123, 129, 129, 147, 147, 155, 155, 167, 167, 219, 219, 229, 229], "q = (1/2, 0, 0)": [-29, 24, 25, 34, 37, 53, 56, 59, 65, 70, 70, 86, 91, 98, 102, 109, 110, 118, 123, 133, 133, 141, 146, 155, 186, 195, 219, 225, 236, 252], "q = (1/2, 1/2, 0)": [22, 22, 35, 35, 47, 47, 65, 65, 76, 76, 81, 81, 104, 104, 108, 108, 124, 124, 129, 129, 144, 144, 155, 155, 172, 172, 221, 221, 229, 229], "q = (0, 1/2, 0)": [30, 30, 35, 35, 44, 44, 65, 65, 68, 68, 79, 79, 102, 102, 106, 106, 123, 123, 130, 130, 142, 142, 155, 155, 170, 170, 219, 219, 229, 229]}, "dispersion_cm-1": {"(ζ, 0, 0)": {"ζ = 0": [-39, 0, 0, 0, 38, 39, 43, 59, 63, 71, 75, 86, 89, 99, 101, 110, 112, 120, 124, 131, 136, 142, 148, 160, 185, 193, 216, 221, 235, 252], "ζ = 1/4*": [-35, 16, 17, 30, 36, 45, 48, 57, 65, 72, 73, 87, 89, 97, 102, 110, 112, 120, 123, 132, 134, 142, 147, 157, 186, 193, 218, 223, 235, 252], "ζ = 1/2": [-29, 24, 25, 34, 37, 53, 56, 59, 65, 70, 70, 86, 91, 98, 102, 109, 110, 118, 123, 133, 133, 141, 146, 155, 186, 195, 219, 225, 236, 252]}, "(0, ζ, 0)": {"ζ = 0": [-39, 0, 0, 0, 37, 43, 59, 63, 71, 75, 77, 86, 89, 99, 110, 110, 116, 120, 124, 135, 142, 148, 160, 172, 185, 187, 216, 219, 235, 249], "ζ = 1/4*": [-30, 21, 25, 50, 55, 61, 69, 72, 80, 82, 87, 96, 98, 105, 108, 109, 112, 121, 124, 135, 136, 140, 145, 164, 165, 177, 217, 218, 231, 239], "ζ = 1/2": [30, 30, 35, 35, 44, 44, 65, 65, 68, 68, 79, 79, 102, 102, 106, 106, 123, 123, 130, 130, 142, 142, 155, 155, 170, 170, 219, 219, 229, 229]}, "(0, 0, ζ)": {"ζ = 0": [-39, 0, 0, 0, 39, 41, 43, 63, 71, 75, 86, 89, 89, 99, 101, 110, 120, 124, 131, 134, 140, 148, 160, 174, 185, 187, 216, 219, 235, 254], "ζ = 1/4*": [-40, 9, 12, 25, 37, 37, 44, 63, 69, 70, 85, 86, 90, 100, 101, 114, 118, 122, 133, 133, 141, 148, 160, 175, 185, 187, 216, 220, 236, 252], "ζ = 1/2": [-40, 11, 24, 24, 40, 44, 45, 54, 61, 70, 84, 86, 90, 100, 102, 116, 116, 122, 132, 134, 143, 148, 161, 176, 184, 187, 216, 221, 236, 251]}}, "density_of_states": {"bin_width_cm-1": 20, "percent_of_modes": [1, 5, 9, 13, 9, 14, 13, 10, 6, 2, 4, 8, 1], "percent_imaginary": 5.0}, "mean_frequency_cm-1": null, "zero_point_energy_meV_per_atom": null, "vibrational_entropy_J_per_K_mol_atoms": null, "isochoric_heat_capacity_J_per_K_mol_atoms": null}, "structure": {"cell": {"a": 6.014, "b": 3.999, "c": 10.818, "beta": 87.35}, "sites": [["Sb", "2e", 0.2708, 0.25, 0.4328], ["As", "2e", 1.0042, 0.25, 0.8567], ["Se", "2e", 0.625, 0.25, 0.7427], ["Se", "2e", 0.764, 0.25, 1.0446], ["Se", "2e", 0.8611, 0.25, 0.3755]], "relaxed_in": "r²SCAN+rVV10", "starting_structure": "a calculated one from the Alexandria database"}, "ground_state": {"method": "r²SCAN+rVV10", "program": "our DFT code", "energy_above_hull_meV_per_atom": 102, "magnetic_order": "none"}, "notes_on_the_results": {"notes": ["There are imaginary modes at 6 of the 8 wavevectors that were calculated. The lowest calculated mode is 45i cm⁻¹ at q = (1/2, 1/2, 1/2). It has 75% of its kinetic energy on Se, 15% on As and 10% on Sb. Se moves furthest. So the crystal would distort at 0 K, unless zero-point motion prevents it. Heat can make such a structure stable, which harmonic phonons can't show.", "The sums over the modes don't count as values, since they need every mode to be real. With every imaginary mode, which is 5.0% of all, taken as a real one of the same size, the sums over the zone give a mean frequency of 115 cm⁻¹, a zero-point energy of 21.4 meV per atom, and at 298 K an entropy of 44.6 and a heat capacity of 24.2 J/(K·mol of atoms). The lowest gap in the spectrum runs from 195 to 216 cm⁻¹.", "The remaining notes are on the crystal's structure and ground state.", "The crystal's relaxation moved far from the starting structure.", "Another structure of this formula, one from Alexandria in space group Pnma, lies 88 meV per atom below the crystal.", "In r²SCAN+rVV10, a gap as narrow as this crystal's is often half the real one, or less."]}, "run_times": {"this_property": ["Our DFT code, r²SCAN+rVV10 single point, 83 runs: from 9 s (10 atoms, 240 k-points) to 60 s (20 atoms, 120 k-points) on 16 vCPUs (AMD EPYC), summing to 54 min.", "Our DFT code, r²SCAN DFPT permittivity and Born charges with their ground state (10 atoms, 144 k-points, 900-point k-mesh for the density and further k-points of its own for the field's response): 6.6 min on 16 vCPUs (AMD EPYC).", "phonopy, phonon spectrum and thermal properties from given force constants (10 atoms): 2 s on 4 vCPUs (Intel Xeon).", "phonopy, phonon density of states from given force constants (10 atoms): 2 s on 4 vCPUs (AMD EPYC).", "phonopy, phonon dispersion from given force constants (10 atoms): 2 s on 4 vCPUs (AMD EPYC).", "Together these used 16 vCPU-hours."]}}